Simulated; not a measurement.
{"film": "amorphous In–Zn oxide (In:Zn = 1:5)", "defect": "one H in an oxygen vacancy", "method": "Plane-wave PAW DFT in VASP 6.6.1, with the potentials In_d, Ga_d_GW, Zn, O and H, at 450 eV, in a periodic amorphous cell of about 72 metal atoms, made self-consistent at the one k-point (¼, ¼, ¼). Each run begins with a rough one in PBEsol, which in a charged cell gives a BRMIX warning, as it starts from neutral atoms. Every run is a single point at a structure that r²SCAN relaxed in our DFT code, in a cell that a learned potential had quenched. A defect's structure is a minimum from a search about one site. It needn't be the lowest there, nor its charge the stable one. The cell has one defect for about 100 O, and a uniform background cancels any charge. Its O are matched to the perfect film's by the least movement, which also names any vacant site, and a distance from the defect is from the nearest of that site and its H. r²SCAN and LAK are meta-GGAs, and HSE06 is a screened hybrid. A shift is a core electron's binding energy, as XPS sees it, less its element's mean in the perfect cell. An initial-state shift has no hole, and is that of the depth of r²SCAN's 1s level, for the metals too. A shift with the hole comes from the cost in total energy of taking an electron from one atom's O 1s, In 3d, Ga 2p or Zn 2p shell and out of the cell, while the valence electrons relax, without spin, and the atoms and the other core electrons are held. That cost less the 1s level's depth is set against its mean over eight O, or two atoms of that metal, drawn at random from the perfect cell, and the difference is added to the initial-state shift. A defect's cell is aligned with the perfect one on the levels of the half of the atoms that lie furthest from the defect. The atoms described are any hydroxyl's O, the nearest metal to any H on metal and, where electrons are trapped, the nearby metal or pair of metals whose spheres gain most s electrons in r²SCAN. Beside an H, those must also match the metals that hold the electrons in our DFT code. If that leaves no O or no metal, the most changed one is added, which is that within 4 Å whose 1s level the defect moves most, up or down. In, Ga and Zn count as bonded to O within 2.65, 2.35 and 2.5 Å, and to H within 2.45, 2.2 and 2.25, and H to O within 1.3.", "film's_making": "The film is modelled by 6 cubic, periodic and stoichiometric cells of 150 atoms, with no surface and no hydrogen of their own. A learned potential cooled each from a melt, at 30 K/ps from 1,900 to 700 K, at no pressure. Most compositions were cooled more slowly, but those like this one then tend to crystallise. 2 more of this film's cells were dropped for beginning to crystallise. r²SCAN relaxed the cells to zero pressure, though a cube keeps a shear stress of about 1 GPa, and aged them: it put a vacancy (neutral, and +2) or a proton at each O, or a hydride beside each metal atom, relaxed, undid that and relaxed again, and kept any form that was over 0.04 eV lower with no O–O or metal–metal bond. A wider search can still find lower ones. A sputtered or ALD film isn't made so, and its structure may differ.", "known_errors": "An initial-state shift can have the wrong sign beside a defect: in our first 450 or so defects, r²SCAN's hole added 0.4 to 1.0 eV at a hydroxyl, and took 0.3 to 1.0 eV from a metal with trapped electrons, 0.2 ± 0.1 from a hydride's metal and 0.1 ± 0.2 from an O beside a vacancy. Beside a charged defect that was alone, with no free carriers, the shifts would be roughly 0.2 eV higher for each positive charge and lower for each negative one, which can be 100% of them, and that isn't added. The few drawn atoms leave the zero of the shifts with a hole unsure by about 0.04 eV, or 8% of a shift of 0.5 eV. In five defects' cells, a cutoff of 600 eV or four k-points moved r²SCAN's shifts by at most 0.01 eV, or 2% of their mean size. Between gases, such shifts were within about 5% of those of PySCF with all electrons, though each metal had only two or three gases. No larger cell was tried, and no second code has repeated a film.", "lab_check": "Against hydroxyls' measured O 1s shifts in eight crystalline hydroxides and oxyhydroxides, r²SCAN's were 14% (0.16 eV) off on average, mostly too small, which passes our bar of 25%. LAK's and HSE06's were 12% off. In amorphous InGaZnO₄, ZnGa₂O₄ and ZnAl₂O₄, seven separations of O 1s from a metal's line, less the same in that metal's own oxide, were 92% (0.23 eV) off in r²SCAN, which misses that bar, though the sources themselves scatter by 0.1 to 0.3 eV. The shifts of metal–metal bonds in GaSe and InSe had the right sign and were 33% too small, but are too few for a test. No shift at a vacancy or a hydride was checked.", "series": "XPS shifts: single H atoms in oxygen vacancies in amorphous In–Zn oxide (In:Zn = 1:5)", "cell": {"name": "cell 2, site 143, from a later search", "atoms_with_no_defect": "In12 Zn60 O78", "side_Å": 12.24, "film's_density_g/cm³": 5.92}, "charge": "−1", "hydrogen_is": "H on metal", "metals_about_the_vacant_site_in_the_perfect_film": "InZn3", "atoms_within_4_Å_of_the_defect_or_described_below,_by_their_numbers_in_this_cell,_xyz_in_Å": "the vacant site: -1.09 0.29 0.68; H 149: 0.00 0.00 0.00; Zn 68: 0.67 1.10 -0.88; Zn 14: -1.71 -1.14 0.27; Zn 29: -0.73 0.24 2.51; Zn 50: 1.54 -1.16 0.06; In 6: -2.87 1.22 1.30; O 116: -0.05 -2.31 0.38; O 78: -2.26 2.27 -0.64; O 148: 2.63 0.54 -0.03; O 93: 0.13 0.57 -2.76; O 107: 1.14 0.44 2.58; O 123: -1.68 1.99 2.95; O 147: -2.25 -1.12 -1.59; Zn 37: -2.87 0.77 -1.79; O 82: 1.10 2.91 -0.59; Zn 16: -0.78 -1.13 -2.93; O 106: -1.69 -0.92 3.68; O 124: 2.49 -1.37 -1.88; O 146: -3.26 -2.52 0.88; Zn 23: -0.81 3.54 -0.76; Zn 44: -2.27 -2.51 2.57; O 120: -4.32 -0.13 2.22; O 111: 2.43 -2.23 1.56; Zn 12: 1.97 0.15 -3.22; Zn 61: -0.29 -3.68 -0.97; Zn 57: 0.69 -3.37 1.84", "about_this_form": ["In r²SCAN this form's highest filled level lies over the conduction edge or within 0.3 eV of it, so in a larger cell the band may take its electrons.", "Its H is bonded as at charge +1, and metals nearby trap the two further electrons. Except in Ga-rich films with no In, such forms nearly always lie over their site's form at +1 in HSE06, even with the Fermi level at the conduction edge."], "atoms": [{"line": "O 1s of atom 116", "is": "the most changed O within 4 Å", "neighbours_(and_how_many_O_each_metal_has)": "Zn at 1.93 Å (4 O), Zn at 1.95 Å (4 O), Zn at 1.99 Å (4 O), Zn at 2.04 Å (3 O)", "from_the_defect_Å": 2.34, "in_the_perfect_film": "Zn at 1.93 Å (4 O), Zn at 1.96 Å (4 O), Zn at 1.97 Å (4 O), Zn at 1.99 Å (4 O)", "moved_from_there_Å": 0.2, "initial-state_shift_in_r²SCAN_eV": -0.01, "of_which_the_change_from_the_perfect_film_eV": -0.39, "shift_with_the_hole_eV": {"r²SCAN": -0.03, "LAK": -0.07, "HSE06": -0.06}}, {"line": "Zn 2p of atom 68", "is": "the nearest metal to an H on metal", "neighbours": "O at 1.88, 2.03 and 2.20 Å; H at 1.56 Å; nearest metal Zn at 2.59 Å", "from_the_defect_Å": 1.56, "in_the_perfect_film": "O at 1.92, 1.98, 2.06 and 2.23 Å; nearest metal Zn at 2.76 Å", "moved_from_there_Å": 0.51, "initial-state_shift_in_r²SCAN_eV": 0.71, "of_which_the_change_from_the_perfect_film_eV": 0.16, "shift_with_the_hole_eV": {"r²SCAN": 0.25, "LAK": 0.19, "HSE06": 0.22}}, {"line": "In 3d of atom 6", "is": "a metal with a share of the trapped electrons", "neighbours": "O at 2.16, 2.18, 2.18 and 2.29 Å; nearest metal Zn at 2.65 Å", "from_the_defect_Å": 2.1, "in_the_perfect_film": "O at 2.10, 2.14, 2.14, 2.19 and 2.23 Å; nearest metal Zn at 2.87 Å", "moved_from_there_Å": 0.26, "s_electrons_gained_in_r²SCAN": 0.11, "initial-state_shift_in_r²SCAN_eV": -0.02, "of_which_the_change_from_the_perfect_film_eV": -0.16, "shift_with_the_hole_eV": {"r²SCAN": -0.64, "LAK": -0.66, "HSE06": -0.71}}], "other_atoms_within_4_Å": {"columns": "the atom (and its neighbours), its distance from the defect in Å, its initial-state shift in r²SCAN, and the change in that from the perfect film, in eV", "rows": ["Zn 14 (3 O and 1 H, was 4 O) 1.60 0.61 0.58", "Zn 29 (3 O, was 4 O) 1.87 0.33 0.60", "Zn 50 (4 O and 1 H, was 4 O) 1.93 0.32 -0.28", "O 78 (InZn3) 2.65 -0.04 -0.12", "O 148 (InZn3) 2.68 -0.05 -0.29", "O 93 (Zn4) 2.82 0.18 -0.20", "O 107 (InZn2, was InZn3) 2.85 -0.17 -0.07", "O 123 (InZn3) 2.91 -0.28 -0.17", "O 147 (Zn4) 2.91 -0.32 -0.06", "Zn 37 (4 O) 3.08 0.11 -0.04", "O 82 (Zn4) 3.16 0.01 -0.01", "Zn 16 (4 O) 3.23 -0.22 -0.14", "O 106 (Zn4) 3.30 -0.52 -0.12", "O 124 (In2Zn2) 3.40 0.25 -0.07", "O 146 (InZn3) 3.56 0.15 -0.35", "Zn 23 (4 O) 3.56 -0.31 -0.04", "Zn 44 (4 O) 3.58 0.20 -0.09", "O 120 (In3Zn) 3.60 -0.38 -0.38", "O 111 (InZn3) 3.65 0.48 -0.07", "Zn 12 (4 O) 3.78 0.10 0.00", "Zn 61 (4 O) 3.81 0.29 -0.12", "Zn 57 (4 O) 3.90 0.22 -0.10"]}, "initial-state_shifts_in_r²SCAN_of_the_cell's_77_O": {"mean_change_from_the_perfect_film_of_the_13_within_4_Å_eV": -0.18, "greatest_eV": {"here": 0.81, "at_the_same_sites_in_the_perfect_film": 0.79}, "number_over_+0.8_eV": {"here": 1, "at_the_same_sites_in_the_perfect_film": 0}}, "rough_addition_to_the_shifts_beside_the_defect_if_it_were_alone,_with_no_background_or_free_carriers,_as_a_point_charge_in_the_film's_calculated_static_permittivity_eV": -0.23, "mean_seconds_for_one_hole_on_16_vCPUs,_with_the_last_two_starting_from_r²SCAN's_orbitals": {"the start in PBEsol": 126, "r²SCAN": 223, "LAK": 301, "HSE06": 1605}, "run_times": ["r²SCAN ground state, with core levels and field gradients, in VASP, 2 runs (150 atoms): 446 to 463 s each on 16 vCPUs (Intel Xeon).", "single points with a core hole in r²SCAN, then LAK, then HSE06, in VASP, 3 runs (150 atoms): 2,099 to 2,384 s each on 16 vCPUs (AMD EPYC, Intel Xeon).", "LAK ground state, with core levels and field gradients, in VASP (150 atoms): 524 s on 16 vCPUs (AMD EPYC).", "HSE06 ground state, with core levels and field gradients, in VASP (150 atoms): 3,022 s on 16 vCPUs (AMD EPYC)."]}